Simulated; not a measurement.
{"formula": "Y5Rh4Pd", "space_group": "P4/mmm", "property": "plasma frequency and Fermi velocity", "method": {"name": "r²SCAN", "program": "The DFT code and BoltzTraP2 26.3.1", "known_error": "In our tests on 28 metals, its plasma frequencies missed the measured ones by 13% in the median and were mostly too high, most of all in the magnets Fe and FeSn, at 1.7 and 2.6 times the measured."}, "notes": ["BoltzTraP2 interpolated the bands from 4466 irreducible k-points. The sums over the Fermi surface are at 300 K, without spin–orbit coupling. The plasma frequency is Drude's, unscreened. All electrons are taken to have one mean free path λ, which isn't calculated. Correlations that make electrons heavier are left out."], "structure": {"cell": {"a": 3.407, "c": 17.424}, "sites": [["Y", "1a", 0, 0, 0], ["Y", "2g", 0, 0, 0.1981], ["Y", "2g", 0, 0, 0.3957], ["Rh", "2h", 0.5, 0.5, 0.0992], ["Rh", "2h", 0.5, 0.5, 0.2982], ["Pd", "1d", 0.5, 0.5, 0.5]], "relaxed_in": "r²SCAN", "starting_structure": "a calculated one from the Alexandria database"}, "values": {"plasma_frequency_eV": 4.29, "rms_fermi_velocity_1e5_m_per_s": 5.48, "resistivity_times_mean_free_path_1e-16_ohm_m2": 16.4, "lowest_plasma_frequency_eV": 3.68, "highest_plasma_frequency_eV": 5.29, "resistivity_times_mean_free_path_along_best_axis_1e-16_ohm_m2": 12.9, "resistivity_times_mean_free_path_along_worst_axis_1e-16_ohm_m2": 19.0}, "ground_state": {"method": "r²SCAN", "program": "dft", "energy_above_hull_meV_per_atom": 7, "magnetic_order": "none"}, "notes_on_the_results": {"notes": ["The plasma frequency is 3.68 eV in the ab plane and 5.29 along c, with a root mean square of 4.29. On their own k-mesh, these sums have 0.47 states per eV and atom at the Fermi level.", "The resistivity times λ is 19.0 × 10⁻¹⁶ Ω m² in the ab plane and 12.9 along c, with a harmonic mean of 16.4."]}, "run_times": {"this_property": ["r²SCAN single point with band energies (10 atoms, 256 k-points, bands at 56 k-points): 19 s on 4 vCPUs (AMD EPYC).", "r²SCAN single point with band energies, 15 runs (10 atoms, 256 k-points): from 11 s (bands at 126 k-points) to 32 s (bands at 893 k-points) on 16 vCPUs, summing to 5.3 min.", "BoltzTraP2, band interpolation and Boltzmann transport, 5 runs (10 atoms): from 12 s (10 bands, 56 irreducible k-points) to 37 s (11 bands, 1,680 irreducible k-points) on 4 vCPUs (AMD EPYC), summing to 95 s.", "BoltzTraP2, band interpolation and Boltzmann transport (10 atoms, 11 bands, 4,466 irreducible k-points): 93 s on 32 vCPUs (AMD EPYC).", "Together these used 2.4 vCPU-hours."]}}